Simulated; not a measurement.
{"formula": "C7H7BrN2S", "space_group": "P-1", "property": "spin–orbit splittings at the band edges", "method": {"name": "r²SCAN with spin–orbit coupling", "program": "dft", "known_error": "In our tests on 11 semiconductors with no atom heavier than tellurium, r²SCAN's split-off energies were typically 5% under the measured ones (in Carrier and Wei, arXiv:cond-mat/0403409), while its gaps are usually too narrow, and its spin splittings have had only one test against measurement (Sakano et al., arXiv:1205.3005)."}, "notes": ["The bands, and so the gap, were made self-consistent with spin–orbit coupling, with no atom moved.", "The crystal has an inversion, which with time reversal keeps every level twofold, so no band's spins are split.", "Coordinates of k are in the reciprocal axes of the conventional cell.", "The remaining notes are on the crystal's structure and ground state.", "In a crystal of molecules, the gap in r²SCAN+rVV10 was typically 35 to 45% narrower than by G₀W₀ in our tests."], "structure": {"cell": {"a": 5.342, "b": 8.518, "c": 9.373, "alpha": 102.33, "beta": 92, "gamma": 95.26}, "sites": [["C", "2i", 0.071, 0.2738, 0.0113], ["C", "2i", 0.0955, 0.9466, 0.2431], ["C", "2i", 0.1294, 0.1512, 0.7619], ["C", "2i", 0.1578, 0.8187, 0.9918], ["C", "2i", 0.2158, 0.2616, 0.8908], ["C", "2i", 0.2375, 0.9302, 0.1202], ["C", "2i", 0.3719, 0.2614, 0.5829], ["H", "2i", 0.1113, 0.4052, 0.6777], ["H", "2i", 0.1604, 0.0335, 0.3425], ["H", "2i", 0.2676, 0.8049, 0.8957], ["H", "2i", 0.3278, 0.4983, 0.5811], ["H", "2i", 0.3365, 0.0246, 0.5968], ["H", "2i", 0.3945, 0.3342, 0.8957], ["H", "2i", 0.4141, 1.0053, 0.1256], ["N", "2i", 0.266, 0.3985, 0.6185], ["N", "2i", 0.2797, 0.1363, 0.6393], ["S", "2i", 0.3842, 0.7564, 0.5296], ["Br", "2i", 0.2046, 0.415, 0.1883]], "relaxed_in": "r²SCAN+rVV10", "starting_structure": "a measured one from the Crystallography Open Database"}, "values": {"r²SCAN_gap_without_the_coupling_eV": 3.53, "r²SCAN_gap_with_the_coupling_eV": 3.52, "valence_top_at": "near k = (−0.35, 0.46, 0.21)", "conduction_bottom_at": "near k = (0.42, 0, 0.42)", "valence_spin_splitting_meV": 0, "valence_spin_splitting_coefficient_α_eV_Å": 0, "conduction_spin_splitting_meV": 0, "conduction_spin_splitting_coefficient_α_eV_Å": 0}, "ground_state": {"method": "r²SCAN+rVV10", "program": "dft", "energy_above_hull_meV_per_atom": 240, "magnetic_order": "none"}, "notes_on_the_results": {"notes": ["Without the coupling, neither edge is a threefold level that lies clear of the other bands, so no split-off energy is given."]}, "run_times": {"this_property": ["r²SCAN single point, 2 runs (36 atoms): 5 s (24 k-points) and 13 s (96 k-points) on 16 vCPUs (AMD EPYC).", "r²SCAN single point with band energies, 3 runs (36 atoms, 24 k-points): from 5 s (bands at 39 k-points) to 15 s (bands at 114 k-points) on 16 vCPUs (AMD EPYC), summing to 28 s.", "r²SCAN+SOC single point with band energies (36 atoms, 24 k-points, with a search for the band edges over many further k-points): 15 s on 16 vCPUs (AMD EPYC).", "Together these used 16 vCPU-minutes."]}}